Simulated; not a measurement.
{"formula": "Rb2CuF4", "space_group": "Cmce", "property": "Bader charges", "method": {"name": "r²SCAN+U (U = 3 eV on Cu), with Bader's analysis of the density", "program": "our DFT code", "known_error": "In our tests on over 100 crystals, our DFT code's and VASP's mean charges of an element differed by 0.01 e in the median, and by about 0.3 e at most, in perchlorates, where our DFT code's match a calculation with all the electrons."}, "notes": ["A Bader charge is not an oxidation state: in a salt it's usually smaller, and in an alloy it also counts how the atoms share the space.", "Our own script averages the atoms' charges, and gives any maximum of the density on a bond between two like atoms of a non-metal or metalloid to those atoms.", "The remaining notes are on the crystal's structure and ground state.", "In our tests on five chlorides and bromides, the gap in r²SCAN with a U was up to 1.5 eV too narrow. We have tested no fluoride, whose gap may be several eV too narrow.", "r²SCAN+U can choose the wrong magnetic order, or give one to a crystal that really has none."], "caution": "The crystal's structure or ground state is in some doubt; see the notes after the results.", "values": {"mean_charges_e": {"Rb": 0.9, "Cu": 1.4, "F": -0.8}, "mean_basin_volumes_Å3": {"Rb": 25.0, "Cu": 8.9, "F": 14.7}}, "structure": {"cell": {"a": 13.308, "b": 5.985, "c": 5.985}, "sites": [["Rb", "8d", 0.3569, 0, 0], ["Cu", "4a", 0, 0, 0], ["F", "8d", 0.1457, 0, 0], ["F", "8f", 0, 0.2258, 0.2258]], "relaxed_in": "r²SCAN+U (U = 3 eV on Cu)", "starting_structure": "a guess, made by putting other elements into another crystal's structure, and relaxing or resizing it with learned potentials"}, "ground_state": {"method": "r²SCAN+U", "program": "our DFT code", "energy_above_hull_meV_per_atom": 0, "magnetic_order": "ferromagnetic", "kind_of_order_is_decided_in_this_method": false}, "notes_on_the_results": {"notes": ["The remaining notes are on the crystal's structure and ground state.", "The magnetic order is undecided, since the lowest states are too close to rank with confidence."]}, "run_times": {"this_property": ["Our DFT code, r²SCAN+U single point with Bader charges (14 atoms, 288 k-points, spin-polarised): 16 s on 16 vCPUs (AMD EPYC)."]}}